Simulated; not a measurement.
{"formula": "Tm2S3", "space_group": "Ia-3", "property": "phonon spectrum", "method": {"name": "harmonic phonons by finite displacements in r²SCAN", "program": "Our DFT code for the forces and phonopy 4.13 for the interpolation, with our own scripts for the force constants and sums", "known_error": "In our tests of r²SCAN on insulators without moments, the highest optical frequency at Γ, without any longitudinal shift, was typically 1.3% from the measured one (91 crystals) and the entropy at 298 K 1.2% (62), with nine in ten within about 6 and 4%, but one soft polar mode was 30% too low."}, "notes": ["The force constants are from frozen waves at 2 distinct wavevectors, on a superlattice that is at least 12 Å across.", "The LO–TO splitting is from Born charges and ε∞ found by perturbation theory in our DFT code with r²SCAN.", "The optical frequencies at Γ are without the shift of the longitudinal modes.", "The sums over the modes are given whether or not the crystal survives to each temperature, and leave out anharmonicity and thermal expansion.", "The sums also lack the part of the 4f electrons that are held in the core.", "An instability between the calculated wavevectors could be missed, as could a weak one to a uniform strain.", "The Debye temperature is that of a Debye spectrum with the same mean frequency, and can lie far from the usual one, which rests on the sound waves.", "The dispersion's lines are in the reciprocal axes of the conventional cell, and run from Γ up to the wave that doubles the primitive cell. A point with * is interpolated, which is least sure for the lowest branches, and can make a real mode imaginary. At ζ = 0 the longitudinal modes have their shift for that direction. Only the lowest and the highest modes are listed, and … stands for the rest.", "Our tests of these vibrations against measurement had no crystal with a partly filled 4f shell in the core.", "The remaining notes are on the crystal's structure and ground state.", "Tm is calculated as trivalent, with its 4f electrons held in the core, so their moment and levels are left out. Its PAW file is pslibrary's, regenerated with an added f projector that was set by agreement with VASP.", "Tm's empty 4f level may really lie below the conduction band, and narrow the gap.", "The gap in r²SCAN is usually too narrow, unless a real 4f level lies inside it."], "structure": {"cell": {"a": 12.488}, "sites": [["Tm", "8a", 0, 0, 0], ["Tm", "24d", 0.2981, 0, 0.25], ["S", "48e", 0.0892, 0.1434, 0.6335]], "relaxed_in": "r²SCAN", "starting_structure": "a measured one from the Crystallography Open Database"}, "values": {"has_imaginary_modes": false, "highest_frequency_cm-1": 343, "optical_frequencies_at_gamma_cm-1": [55, 58, 58, 58, 64, 64, 64, 70, 70, 71, 71, 71, 72, 72, 72, 82, 82, 82, 83, 89, 89, 89, 91, 91, 91, 100, 100, 100, 102, 102, 116, 116, 116, 118, 121, 121, 121, 123, 123, 127, 127, 127, 154, 154, 154, 191, 191, 191, 199, 199, 199, 201, 204, 204, 204, 204, 204, 204, 206, 206, 210, 210, 210, 210, 216, 216, 216, 223, 223, 223, 224, 224, 224, 229, 229, 229, 230, 230, 240, 240, 242, 242, 248, 248, 248, 256, 256, 256, 256, 259, 259, 259, 270, 283, 283, 283, 284, 284, 284, 295, 295, 295, 297, 297, 297, 298, 317, 317, 317, 323, 323, 327, 331, 331, 339, 339, 339], "highest_longitudinal_frequency_at_gamma_cm-1": 341, "frequencies_at_zone_boundary_cm-1": {"H": [47, 47, 52, 52, 52, 58, 58, 58, 58, 60, 60, 61, 63, 63, 63, 69, 69, 71, 71, 71, 80, 85, 85, 85, 93, 93, 93, 95, 105, 105, 105, 107, 107, 107, 118, 118, 118, 121, 121, 121, 131, 131, 135, 137, 137, 144, 144, 144, 191, 191, 194, 194, 194, 200, 200, 200, 201, 201, 201, 205, 205, 205, 207, 207, 207, 213, 213, 215, 215, 215, 218, 218, 218, 220, 227, 227, 227, 233, 233, 235, 235, 235, 238, 241, 251, 251, 251, 252, 252, 252, 262, 262, 262, 262, 274, 274, 283, 283, 283, 290, 290, 290, 294, 294, 294, 294, 294, 320, 320, 320, 321, 321, 321, 326, 326, 326, 326, 343, 343, 343]}, "dispersion_cm-1": {"(ζ, 0, 0)": {"ζ = 0": [0, 0, 0, 55, 58, 58, 58, 64, 64, 64, 70, 70, 71, 71, 71, 72, 72, 72, 82, 82, 82, 83, 89, 89, 89, 91, 91, 91, 100, 100, 101, "…", 323, 323, 327, 331, 331, 339, 339, 339, 341], "ζ = 1/2*": [30, 30, 54, 55, 56, 58, 59, 61, 61, 63, 64, 66, 67, 70, 71, "…", 330, 336, 340, 342, 342], "ζ = 1": [47, 47, 52, 52, 52, 58, 58, 58, 58, 60, 60, 61, 63, 63, 63, 69, 69, 71, 71, 71, 80, 85, 85, 85, 93, 93, 93, 95, 105, 105, 105, 107, 107, 107, "…", 320, 320, 320, 321, 321, 321, 326, 326, 326, 326, 343, 343, 343]}, "(ζ, ζ, 0)": {"ζ = 0": [0, 0, 0, 55, 58, 58, 58, 64, 64, 64, 70, 70, 71, 71, 71, 72, 72, 72, 82, 82, 82, 83, 89, 89, 89, 91, 91, 91, 100, 100, 101, "…", 323, 323, 327, 331, 331, 339, 339, 339, 341], "ζ = 1/4*": [22, 25, 40, 54, 56, 58, 58, 62, 63, 65, 67, 69, 69, 71, 72, "…", 330, 339, 339, 341, 341], "ζ = 1/2*": [42, 42, 45, 45, 57, 57, 61, 61, 64, 64, 67, 67, 70, 70, 74, 74, 77, 77, 78, 78, 79, 79, 81, 81, 84, 84, 87, 87, 96, 96, "…", 320, 320, 325, 325, 327, 327, 339, 339, 342, 342]}, "(ζ, ζ, ζ)": {"ζ = 0": [0, 0, 0, 55, 58, 58, 58, 64, 64, 64, 70, 70, 71, 71, 71, 72, 72, 72, 82, 82, 82, 83, 89, 89, 89, 91, 91, 91, 100, 100, 101, "…", 323, 323, 327, 331, 331, 339, 339, 339, 341], "ζ = 1/2*": [49, 49, 49, 49, 49, 49, 49, 49, 69, 69, 69, 69, 73, 73, 73, 73, 76, 76, 76, 76, 81, 81, 81, 81, 91, 91, 91, 91, 97, 97, 97, 97, 103, 103, 103, 103, 127, 127, 127, 127, 135, 135, 135, 135, 142, 142, 142, 142, 199, 199, 199, 199, 199, 199, 199, 199, 206, 206, 206, 206, "…", 290, 290, 290, 290, 299, 299, 299, 299, 318, 318, 318, 318, 325, 325, 325, 325, 340, 340, 340, 340], "ζ = 1": [47, 47, 52, 52, 52, 58, 58, 58, 58, 60, 60, 61, 63, 63, 63, 69, 69, 71, 71, 71, 80, 85, 85, 85, 93, 93, 93, 95, 105, 105, 105, 107, 107, 107, "…", 320, 320, 320, 321, 321, 321, 326, 326, 326, 326, 343, 343, 343]}}, "density_of_states": {"bin_width_cm-1": 20, "percent_of_modes": [0, 1, 5, 11, 8, 5, 7, 3, 0, 4, 16, 9, 8, 4, 9, 3, 6, 2]}, "mean_frequency_cm-1": 188, "mean_frequency_by_element_cm-1": {"Tm": 107, "S": 243}, "debye_temperature_of_the_mean_frequency_K": 361, "widest_gap_cm-1": 36, "branch_groups": [{"branches": 48, "range_cm-1": [0, 154], "kinetic_energy_percent": {"Tm": 90, "S": 10}}, {"branches": 72, "range_cm-1": [190, 343], "kinetic_energy_percent": {"S": 93}}], "zero_point_energy_meV_per_atom": 35.0, "vibrational_free_energy_meV_per_atom": {"50 K": 34, "100 K": 31, "200 K": 13, "298 K": -16, "600 K": -145, "1000 K": -375}, "vibrational_entropy_J_per_K_mol_atoms": {"50 K": 3.7, "100 K": 10.8, "200 K": 23.2, "298 K": 32.0, "600 K": 48.7, "1000 K": 61.3}, "isochoric_heat_capacity_J_per_K_mol_atoms": {"50 K": 6.6, "100 K": 14.2, "200 K": 21.0, "298 K": 23.0, "600 K": 24.4, "1000 K": 24.8}, "isochoric_specific_heat_at_298_K_J_per_g_K": 0.265, "mean_on_site_force_constant_N_per_m": {"Tm": 143, "S": 119}, "rms_displacement_along_one_axis_at_298_K_Å": {"Tm": 0.085, "S": 0.088}, "rms_displacement_along_one_axis_at_0_K_Å": {"Tm": 0.034, "S": 0.05}}, "ground_state": {"method": "r²SCAN", "program": "our DFT code", "energy_above_hull_meV_per_atom": 0, "magnetic_order_without_4f_moments": "none"}, "notes_on_the_results": {"notes": ["The zone's boundary is listed only where a wave doubles the cell. The softest mode there has 80% of its kinetic energy on Tm and 20% on S. Tm moves furthest."]}, "run_times": {"this_property": ["Our DFT code, r²SCAN single point (40 atoms, 32 k-points): 36 s on 4 vCPUs (AMD EPYC).", "Our DFT code, r²SCAN single point, 18 runs: from 38 s (40 atoms, 32 k-points) to 1.8 min (80 atoms, 16 k-points) on 16 vCPUs (AMD EPYC), summing to 17 min.", "Our DFT code, r²SCAN DFPT permittivity and Born charges with their ground state (40 atoms, 3×3×3 k-mesh, 4×4×4 k-mesh for the field's response in a reduced basis): 3.6 min on 16 vCPUs (AMD EPYC).", "phonopy, phonon spectrum and thermal properties from given force constants (40 atoms): 5 s on 4 vCPUs (AMD EPYC).", "phonopy, phonon density of states from given force constants (40 atoms): 3 s on 4 vCPUs (AMD EPYC).", "phonopy, phonon dispersion from given force constants (40 atoms): 2 s on 4 vCPUs (AMD EPYC).", "Together these used 5.5 vCPU-hours."]}}